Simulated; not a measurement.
{"fragment": "cyclo[C(CH2CH3)CH2CH2CHCHCH]", "formula": "C8H12", "face": "Ru(0001)", "about": "Part of a network of reactions for the thermal atomic layer deposition of Ru on itself. The slab was cut from the crystal at rev-vdW-DF2's lattice (a = 2.711, c = 4.276 Å), and is 6.4 Å thick, with its lowest 50% of atoms held. In rev-vdW-DF2's tests of this slab with Cl, CO and an adatom, a finer k-mesh than the energies' moved an energy of adsorption by up to 0.01 eV (0.5%), a wider cell (where the site was the same) by 0.01 eV (0.6%), and more held layers by 0.07 eV (3.3%), where the percentages are of those energies' mean size.", "method": "Plane-wave PAW DFT. rev-vdW-DF2 made the structures and vibrations, from starts that learned potentials proposed, and r²SCAN+rVV10, optB88-vdW and RPBE are single points on those structures. optB88-vdW is close kin to rev-vdW-DF2, so their agreement shows little, and RPBE has no dispersion, so it binds large fragments too weakly. A star marks what is adsorbed. Each fragment is alone in its cell on a clean face, where a film that grows is crowded and rough. Energies are electronic, with no zero-point energy unless they say so. The slab is Ru64, with its lowest 32 atoms held, in a cell of 1.02 nm² by 25 Å, with a dipole correction. Its k-mesh is 2×2 shifted for structures and 3×3 shifted for energies, which are extrapolated from a Gaussian smearing of 0.2 eV. Each energy had a search for lower electronic states. rev-vdW-DF2's also tested for a magnet, and the other methods have spin only where it found one. Free molecules and solids were relaxed in rev-vdW-DF2 too, in cells and meshes of their own, and each method has one cutoff for them and the slab. Atoms count as bonded within 1.22 times the sum of their covalent radii plus 0.1 Å, and hollows of different stacking aren't told apart. Wavenumbers are with the slab held still, so by the reduced mass the stretch of a bond to one of its atoms is too low, by up to about half where that atom is much the lighter.", "search": "The learned potential PET-MAD relaxed 64 starts, which were made by docking it at random sites. It then tried 32 changes to the lowest. Another learned potential relaxed 96 more starts. DFT relaxed 5 of the proposed structures.", "known_errors": ["Against 9 binding energies of H, O and small molecules on Ru, Rh and Ir, derived from measurements, the mean absolute error was 0.33 eV (29% of the mean size) in rev-vdW-DF2, 0.49 (43%) in r²SCAN+rVV10, 0.33 (29%) in optB88-vdW and 0.29 (25%) in RPBE. In rev-vdW-DF2, all of them were too strong. RPBE's error is mostly that of NH₃ and two alkanes, which it binds too weakly or not at all. In rev-vdW-DF2, 7 differences between them of over 0.2 eV (0.61 on average) were 25% off, and 100% had the right sign. So rev-vdW-DF2 missed our pass mark (0.2 eV and 25%, with differences under 50% off and 85% right in sign). Trends between faces are barely tested. No measured case had a halogen, a precursor or a large ligand, or was on Mo or a compound.", "A random 75 early fragments were searched again, about three times as hard and from another seed. In rev-vdW-DF2 that found a state over 0.1 eV lower (3% of a mean formation energy) in 6 of them, by at most 0.8 eV. The larger ones among them had had about 50 to 65 starts on PET-MAD, where later ones have 112."], "first_starts_that_became_something_else_on_PET-MAD": {"cyclo[C(CH2CH3)CCHCHCH2CH2]* + H*": 3, "cyclo[C(CH2CH3)CH2CHCHCHCH]* + H*": 1, "cyclo[C(CH2CH3)CCCHCH2CH2]* + 2 H*": 1, "cyclo[C(CH2CH3)CH2CH2CHCCH]* + H*": 1, "others": 1}, "adsorption_energy_eV": {"reaction": "cyclo[C(CH2CH3)CH2CH2CHCHCH](g) → cyclo[C(CH2CH3)CH2CH2CHCHCH]*", "rev-vdW-DF2": -2.53, "r²SCAN+rVV10": -2.98, "optB88-vdW": -2.34, "RPBE": -0.4, "range": "2.58 eV, 125% of their mean size (0.64 eV without RPBE)", "signs": "agree"}, "formation_energy_eV": {"reaction": "8 CH4(g) → cyclo[C(CH2CH3)CH2CH2CHCHCH]* + 10 H2(g)", "rev-vdW-DF2": 5.1, "r²SCAN+rVV10": 5.65, "optB88-vdW": 5.24, "RPBE": 8.29, "range": "3.19 eV, 53% of their mean size (0.55 eV without RPBE)", "signs": "agree"}, "desorption": {"about": "Whole, by detailed balance with an ideal gas, assuming that every collision sticks with no barrier, on 15 sites a nm². It may react sooner. The adsorbate's atoms vibrate harmonically on a rigid slab, with imaginary modes and those under 50 cm⁻¹ raised to that, which understates the entropy of what is loosely bound.", "°C": [200, 300, 400], "rev-vdW-DF2_zero_point_change_on_adsorbing_eV": -0.08, "free_energy_of_adsorption_at_10_Pa_eV": {"rev-vdW-DF2": [-1.17, -0.87, -0.58], "r²SCAN+rVV10": [-1.63, -1.33, -1.04], "optB88-vdW": [-0.98, -0.69, -0.4]}, "log10_rate_constant_per_s": {"rev-vdW-DF2": [-8.6, -3.8, -0.5], "r²SCAN+rVV10": [-13.5, -7.9, -4.0], "optB88-vdW": [-6.6, -2.2, 0.8], "range": [6.9, 5.7, 4.8]}, "unbound_at_this_structure_or_too_weakly_bound_for_a_rate_in": ["RPBE"]}, "in_rev-vdW-DF2": {"bonded": "C to 1 Ru (×3); C to 2 Ru; H to 1 Ru", "bonds_to_the_slab_Å": {"C8–Ru(s)": [2.18], "C9–Ru(s)": [2.43, 2.45], "C11–Ru(s)": [2.15], "C13–Ru(s)": [2.29], "H17–Ru(s)": [1.85]}, "own_bonds_Å": {"C1–C5": 1.53, "C5–C8": 1.52, "C8–C9": 1.45, "C9–C11": 1.45, "C11–C13": 1.43, "C13–C15": 1.51, "C15–H17": 1.16, "C8–C18": 1.52, "C15–C18": 1.53}, "bader_charge_e": -0.32, "bader_charges_e": {"C1": 0.02, "C5": 0.05, "C8": -0.09, "C9": -0.17, "C11": -0.11, "C13": -0.13, "C15": -0.0, "C18": 0.05}, "work_function_eV": {"clean": 5.3, "with_it": 4.02}, "d_band_centre_of_the_bonded_atoms_when_clean_eV": -1.46, "largest_move_of_a_slab_atom_Å": 0.11, "wavenumbers_cm-1": "44 70 81 125 139 186 211 235 264 308 354 390 449 503 537 578 685 709 764 768 832 833 883 916 937 948 974 1018 1029 1051 1102 1110 1127 1196 1199 1236 1259 1278 1304 1330 1346 1352 1365 1383 1413 1440 1446 1556 2243 2677 2731 2872 2877 2915 2929 2941 3007 3013 3014 3043", "poses_and_their_eV_above_it_on_the_structures_mesh": [["C to 1 Ru (×3); C to 2 Ru; H to 1 Ru", 0.0], ["C to 1 Ru (×3); C to 2 Ru; H to 1 Ru", 0.06], ["C to 1 Ru (×3); C to 2 Ru; H to 1 Ru", 0.1], ["C to 1 Ru (×4)", 0.14], ["C to 1 Ru (×4)", 0.21]], "structure_Å": "C1 0.00 0.00 4.25; H2 -0.01 0.86 4.94; H3 0.92 -0.57 4.44; H4 -0.85 -0.64 4.51; C5 -0.09 0.44 2.79; H6 -0.22 -0.49 2.18; H7 -1.02 1.03 2.63; C8 1.11 1.21 2.27; C9 2.30 0.43 2.00; H10 2.20 -0.68 2.14; C11 3.63 0.97 2.18; H12 4.42 0.31 2.53; C13 3.80 2.39 2.17; H14 4.78 2.77 2.50; C15 2.62 3.27 2.54; H16 2.96 3.96 3.34; H17 2.28 4.11 1.81; C18 1.38 2.51 3.01; H19 0.49 3.17 2.95; H20 1.53 2.27 4.08; Ru(s) 1.13 1.36 0.09; Ru(s) 2.50 -0.99 0.01; Ru(s) 3.89 1.43 0.09; Ru(s) 2.49 3.76 0.01"}, "run_times": ["a search for a fragment's poses with the learned potential PET-MAD (84 atoms): 295 s on 16 vCPUs (AMD EPYC).", "relaxations with a learned potential, and not DFT (84 atoms): 19 s on one shared H100.", "rev-vdW-DF2 relaxation of a slab, 6 runs (64 to 84 atoms): 29 to 181 s each on 16 vCPUs (AMD EPYC).", "rev-vdW-DF2 single point on a slab, with a search for lower electronic states, 3 runs (64 to 84 atoms): 18 to 319 s each on 16 vCPUs (AMD EPYC).", "r²SCAN+rVV10 single point on a slab, with a search for lower electronic states, 2 runs (64 to 84 atoms): 115 to 136 s each on 16 vCPUs (AMD EPYC).", "optB88-vdW single point on a slab, with a search for lower electronic states, 2 runs (64 to 84 atoms): 35 to 51 s each on 16 vCPUs (AMD EPYC).", "RPBE single point on a slab, with a search for lower electronic states, 2 runs (64 to 84 atoms): 31 to 37 s each on 16 vCPUs (AMD EPYC).", "rev-vdW-DF2 force constants of an adsorbate by finite differences in the DFT code, 4 runs (84 atoms): 343 to 382 s each on 16 vCPUs (AMD EPYC)."]}